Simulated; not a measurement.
{"series": "A free film of a compound in the phase tetragonal (P4₂/nmc) with (101) faces, 6 layers of cations thick, at its crystal's own lattice, bare, doped with 1 × (2 Dy for the host's cation and 1 O vacancy) in the cell", "what_changes": "the compound", "about": "These values are gathered from the members' own records, and the series may have further members that aren't given here. A pair of members is compared in the methods that have both. The methods disagree on it if two put it in opposite orders, each by more than any stated margin, and it's otherwise too close to tell if one is within that margin. Signs are counted likewise. A percentage is null where the mean size is within the margin. Agreement between methods doesn't show that they're right.", "quantities": [{"quantity": "the segregation energy from the middle to the top layer, in eV for each atom of the first-named dopant", "methods_and_checks": ["Single points, in VASP unless another code is named, on r²SCAN+rVV10 structures that the learned potential PET-MAD searched, at 0 K with static nuclei. One-shot HSE06 is HSE06's energy and levels on r²SCAN+rVV10's orbitals, without self-consistency. Each member is in the lowest form that was found to keep its phase and its dopants' depth, and their sites in those needn't be alike. r²SCAN+rVV10's segregation energies, against 4 estimated from annealed surfaces (Y in ZrO2 and Al2O3, Ca in MgO and Mg in Al2O3): 143% off on average (our mark is 50%), and 3 are too large in size; 4 of 4 have the right sign. This missed our marks. Their trends across dopants, and the solution energies, are unchecked. A search with twice the effort, from another seed, found a lower form, by over 0.05 eV a cell, in 3 of 35 of the dopants' depths that keep their phase. The largest gain was 1.05 eV a cell, or 70% of their mean solution energy."], "members": [{"member": "HfO2", "note": "Its record lists doubts. With the dopants in the middle, the bonds of a face's layer change by 0.36 Å, though the film passes our mark, so the values that count from it include that rearrangement.", "r²SCAN+rVV10": -0.678, "r²SCAN": -0.649, "PBEsol": -0.563, "LDA": -0.592, "one-shot HSE06": -0.631}, {"member": "ZrO2", "note": "Its record lists doubts.", "r²SCAN+rVV10": -0.511, "r²SCAN": -0.505, "PBEsol": -0.432, "LDA": -0.422, "one-shot HSE06": -0.504}, {"member": "Hf0.5Zr0.5O2", "note": "Its record lists doubts. With the dopants in the middle, the bonds of a face's layer change by 0.37 Å, though the film passes our mark, so the values that count from it include that rearrangement.", "r²SCAN+rVV10": -0.633, "r²SCAN": -0.609, "PBEsol": -0.532, "LDA": -0.55, "one-shot HSE06": -0.606}], "agreement": {"margin": 0.03, "all methods": {"on_each_member's_sign": {"agree": 3, "disagree": 0}, "on_each_pair's_order": {"agree": 2, "disagree": 0, "too_close_to_tell": 1}}, "r²SCAN against r²SCAN+rVV10": {"on_each_member's_sign": {"agree": 3, "disagree": 0}, "on_each_pair's_order": {"agree": 3, "disagree": 0}, "mean_difference": 0.0197, "mean_absolute_difference_as_percent_of_the_mean_size": 3.2, "mean_absolute_difference_in_changes_between_members_as_percent_of_their_mean_size": 13.8}, "PBEsol against r²SCAN+rVV10": {"on_each_member's_sign": {"agree": 3, "disagree": 0}, "on_each_pair's_order": {"agree": 3, "disagree": 0}, "mean_difference": 0.0983, "mean_absolute_difference_as_percent_of_the_mean_size": 16.2, "mean_absolute_difference_in_changes_between_members_as_percent_of_their_mean_size": 21.6}, "LDA against r²SCAN+rVV10": {"on_each_member's_sign": {"agree": 3, "disagree": 0}, "on_each_pair's_order": {"agree": 3, "disagree": 0}, "mean_difference": 0.086, "mean_absolute_difference_as_percent_of_the_mean_size": 14.2, "mean_absolute_difference_in_changes_between_members_as_percent_of_their_mean_size": 3.6}, "one-shot HSE06 against r²SCAN+rVV10": {"on_each_member's_sign": {"agree": 3, "disagree": 0}, "on_each_pair's_order": {"agree": 2, "disagree": 0, "too_close_to_tell": 1}, "mean_difference": 0.027, "mean_absolute_difference_as_percent_of_the_mean_size": 4.4, "mean_absolute_difference_in_changes_between_members_as_percent_of_their_mean_size": 24.0}}}, {"quantity": "the segregation energy from the middle to the second layer, in eV for each atom of the first-named dopant", "methods_and_checks": ["Single points, in VASP unless another code is named, on r²SCAN+rVV10 structures that the learned potential PET-MAD searched, at 0 K with static nuclei. One-shot HSE06 is HSE06's energy and levels on r²SCAN+rVV10's orbitals, without self-consistency. Each member is in the lowest form that was found to keep its phase and its dopants' depth, and their sites in those needn't be alike. r²SCAN+rVV10's segregation energies, against 4 estimated from annealed surfaces (Y in ZrO2 and Al2O3, Ca in MgO and Mg in Al2O3): 143% off on average (our mark is 50%), and 3 are too large in size; 4 of 4 have the right sign. This missed our marks. Their trends across dopants, and the solution energies, are unchecked. A search with twice the effort, from another seed, found a lower form, by over 0.05 eV a cell, in 3 of 35 of the dopants' depths that keep their phase. The largest gain was 1.05 eV a cell, or 70% of their mean solution energy."], "members": [{"member": "HfO2", "note": "Its record lists doubts. With the dopants in the middle, the bonds of a face's layer change by 0.36 Å, though the film passes our mark, so the values that count from it include that rearrangement.", "r²SCAN+rVV10": -0.493, "r²SCAN": -0.493, "PBEsol": -0.475, "LDA": -0.489, "one-shot HSE06": -0.504}, {"member": "ZrO2", "note": "Its record lists doubts.", "r²SCAN+rVV10": -0.443, "r²SCAN": -0.444, "PBEsol": -0.406, "LDA": -0.405, "one-shot HSE06": -0.44}, {"member": "Hf0.5Zr0.5O2", "note": "Its record lists doubts. With the dopants in the middle, the bonds of a face's layer change by 0.37 Å, though the film passes our mark, so the values that count from it include that rearrangement.", "r²SCAN+rVV10": -0.509, "r²SCAN": -0.507, "PBEsol": -0.485, "LDA": -0.503, "one-shot HSE06": -0.518}], "agreement": {"margin": 0.03, "all methods": {"on_each_member's_sign": {"agree": 3, "disagree": 0}, "on_each_pair's_order": {"agree": 2, "disagree": 0, "too_close_to_tell": 1}}, "r²SCAN against r²SCAN+rVV10": {"on_each_member's_sign": {"agree": 3, "disagree": 0}, "on_each_pair's_order": {"agree": 2, "disagree": 0, "too_close_to_tell": 1}, "mean_difference": 0.000333, "mean_absolute_difference_as_percent_of_the_mean_size": 0.2, "mean_absolute_difference_in_changes_between_members_as_percent_of_their_mean_size": 4.5}, "PBEsol against r²SCAN+rVV10": {"on_each_member's_sign": {"agree": 3, "disagree": 0}, "on_each_pair's_order": {"agree": 2, "disagree": 0, "too_close_to_tell": 1}, "mean_difference": 0.0263, "mean_absolute_difference_as_percent_of_the_mean_size": 5.5, "mean_absolute_difference_in_changes_between_members_as_percent_of_their_mean_size": 28.8}, "LDA against r²SCAN+rVV10": {"on_each_member's_sign": {"agree": 3, "disagree": 0}, "on_each_pair's_order": {"agree": 2, "disagree": 0, "too_close_to_tell": 1}, "mean_difference": 0.016, "mean_absolute_difference_as_percent_of_the_mean_size": 3.3, "mean_absolute_difference_in_changes_between_members_as_percent_of_their_mean_size": 51.5}, "one-shot HSE06 against r²SCAN+rVV10": {"on_each_member's_sign": {"agree": 3, "disagree": 0}, "on_each_pair's_order": {"agree": 2, "disagree": 0, "too_close_to_tell": 1}, "mean_difference": -0.00567, "mean_absolute_difference_as_percent_of_the_mean_size": 1.6, "mean_absolute_difference_in_changes_between_members_as_percent_of_their_mean_size": 21.2}}}, {"quantity": "the segregation energy from the second to the top layer, in eV for each atom of the first-named dopant", "methods_and_checks": ["Single points, in VASP unless another code is named, on r²SCAN+rVV10 structures that the learned potential PET-MAD searched, at 0 K with static nuclei. One-shot HSE06 is HSE06's energy and levels on r²SCAN+rVV10's orbitals, without self-consistency. Each member is in the lowest form that was found to keep its phase and its dopants' depth, and their sites in those needn't be alike. r²SCAN+rVV10's segregation energies, against 4 estimated from annealed surfaces (Y in ZrO2 and Al2O3, Ca in MgO and Mg in Al2O3): 143% off on average (our mark is 50%), and 3 are too large in size; 4 of 4 have the right sign. This missed our marks. Their trends across dopants, and the solution energies, are unchecked. A search with twice the effort, from another seed, found a lower form, by over 0.05 eV a cell, in 3 of 35 of the dopants' depths that keep their phase. The largest gain was 1.05 eV a cell, or 70% of their mean solution energy."], "members": [{"member": "HfO2", "note": "Its record lists doubts. With the dopants in the middle, the bonds of a face's layer change by 0.36 Å, though the film passes our mark, so the values that count from it include that rearrangement.", "r²SCAN+rVV10": -0.185, "r²SCAN": -0.156, "PBEsol": -0.088, "LDA": -0.102, "one-shot HSE06": -0.126}, {"member": "ZrO2", "note": "Its record lists doubts.", "r²SCAN+rVV10": -0.068, "r²SCAN": -0.061, "PBEsol": -0.027, "LDA": -0.018, "one-shot HSE06": -0.065}, {"member": "Hf0.5Zr0.5O2", "note": "Its record lists doubts. With the dopants in the middle, the bonds of a face's layer change by 0.37 Å, though the film passes our mark, so the values that count from it include that rearrangement.", "r²SCAN+rVV10": -0.124, "r²SCAN": -0.102, "PBEsol": -0.048, "LDA": -0.048, "one-shot HSE06": -0.088}], "agreement": {"margin": 0.03, "all methods": {"on_each_member's_sign": {"agree": 2, "disagree": 0, "too_close_to_tell": 1}, "on_each_pair's_order": {"agree": 2, "disagree": 0, "too_close_to_tell": 1}}, "r²SCAN against r²SCAN+rVV10": {"on_each_member's_sign": {"agree": 3, "disagree": 0}, "on_each_pair's_order": {"agree": 3, "disagree": 0}, "mean_difference": 0.0193, "mean_absolute_difference_as_percent_of_the_mean_size": 15.4, "mean_absolute_difference_in_changes_between_members_as_percent_of_their_mean_size": 18.8}, "PBEsol against r²SCAN+rVV10": {"on_each_member's_sign": {"agree": 2, "disagree": 0, "too_close_to_tell": 1}, "on_each_pair's_order": {"agree": 2, "disagree": 0, "too_close_to_tell": 1}, "mean_difference": 0.0713, "mean_absolute_difference_as_percent_of_the_mean_size": 56.8, "mean_absolute_difference_in_changes_between_members_as_percent_of_their_mean_size": 47.9}, "LDA against r²SCAN+rVV10": {"on_each_member's_sign": {"agree": 2, "disagree": 0, "too_close_to_tell": 1}, "on_each_pair's_order": {"agree": 2, "disagree": 0, "too_close_to_tell": 1}, "mean_difference": 0.0697, "mean_absolute_difference_as_percent_of_the_mean_size": 55.4, "mean_absolute_difference_in_changes_between_members_as_percent_of_their_mean_size": 28.2}, "one-shot HSE06 against r²SCAN+rVV10": {"on_each_member's_sign": {"agree": 3, "disagree": 0}, "on_each_pair's_order": {"agree": 2, "disagree": 0, "too_close_to_tell": 1}, "mean_difference": 0.0327, "mean_absolute_difference_as_percent_of_the_mean_size": 26.0, "mean_absolute_difference_in_changes_between_members_as_percent_of_their_mean_size": 47.9}}}, {"quantity": "the solution energy in the middle, against the dopants' and the host's own compounds, in eV for each atom of the first-named dopant", "methods_and_checks": ["Single points, in VASP unless another code is named, on r²SCAN+rVV10 structures that the learned potential PET-MAD searched, at 0 K with static nuclei. One-shot HSE06 is HSE06's energy and levels on r²SCAN+rVV10's orbitals, without self-consistency. Each member is in the lowest form that was found to keep its phase and its dopants' depth, and their sites in those needn't be alike. r²SCAN+rVV10's segregation energies, against 4 estimated from annealed surfaces (Y in ZrO2 and Al2O3, Ca in MgO and Mg in Al2O3): 143% off on average (our mark is 50%), and 3 are too large in size; 4 of 4 have the right sign. This missed our marks. Their trends across dopants, and the solution energies, are unchecked. A search with twice the effort, from another seed, found a lower form, by over 0.05 eV a cell, in 3 of 35 of the dopants' depths that keep their phase. The largest gain was 1.05 eV a cell, or 70% of their mean solution energy."], "members": [{"member": "HfO2", "note": "Its record lists doubts. With the dopants in the middle, the bonds of a face's layer change by 0.36 Å, though the film passes our mark, so the values that count from it include that rearrangement.", "r²SCAN+rVV10": -0.197, "r²SCAN": -0.219, "PBEsol": -0.232, "LDA": -0.243, "one-shot HSE06": -0.247}, {"member": "ZrO2", "note": "Its record lists doubts.", "r²SCAN+rVV10": -0.127, "r²SCAN": -0.14, "PBEsol": -0.204, "LDA": -0.218, "one-shot HSE06": -0.198}, {"member": "Hf0.5Zr0.5O2", "note": "Its record lists doubts. With the dopants in the middle, the bonds of a face's layer change by 0.37 Å, though the film passes our mark, so the values that count from it include that rearrangement.", "r²SCAN+rVV10": -0.214, "r²SCAN": -0.229, "PBEsol": -0.246, "LDA": -0.263, "one-shot HSE06": -0.247}], "agreement": {"margin": 0.03, "all methods": {"on_each_member's_sign": {"agree": 3, "disagree": 0}, "on_each_pair's_order": {"agree": 1, "disagree": 0, "too_close_to_tell": 2}}, "r²SCAN against r²SCAN+rVV10": {"on_each_member's_sign": {"agree": 3, "disagree": 0}, "on_each_pair's_order": {"agree": 2, "disagree": 0, "too_close_to_tell": 1}, "mean_difference": -0.0167, "mean_absolute_difference_as_percent_of_the_mean_size": 9.3, "mean_absolute_difference_in_changes_between_members_as_percent_of_their_mean_size": 10.3}, "PBEsol against r²SCAN+rVV10": {"on_each_member's_sign": {"agree": 3, "disagree": 0}, "on_each_pair's_order": {"agree": 1, "disagree": 0, "too_close_to_tell": 2}, "mean_difference": -0.048, "mean_absolute_difference_as_percent_of_the_mean_size": 26.8, "mean_absolute_difference_in_changes_between_members_as_percent_of_their_mean_size": 51.7}, "LDA against r²SCAN+rVV10": {"on_each_member's_sign": {"agree": 3, "disagree": 0}, "on_each_pair's_order": {"agree": 1, "disagree": 0, "too_close_to_tell": 2}, "mean_difference": -0.062, "mean_absolute_difference_as_percent_of_the_mean_size": 34.6, "mean_absolute_difference_in_changes_between_members_as_percent_of_their_mean_size": 51.7}, "one-shot HSE06 against r²SCAN+rVV10": {"on_each_member's_sign": {"agree": 3, "disagree": 0}, "on_each_pair's_order": {"agree": 2, "disagree": 0, "too_close_to_tell": 1}, "mean_difference": -0.0513, "mean_absolute_difference_as_percent_of_the_mean_size": 28.6, "mean_absolute_difference_in_changes_between_members_as_percent_of_their_mean_size": 43.7}}}, {"quantity": "the solution energy in the top layer, against the dopants' and the host's own compounds, in eV for each atom of the first-named dopant", "methods_and_checks": ["Single points, in VASP unless another code is named, on r²SCAN+rVV10 structures that the learned potential PET-MAD searched, at 0 K with static nuclei. One-shot HSE06 is HSE06's energy and levels on r²SCAN+rVV10's orbitals, without self-consistency. Each member is in the lowest form that was found to keep its phase and its dopants' depth, and their sites in those needn't be alike. r²SCAN+rVV10's segregation energies, against 4 estimated from annealed surfaces (Y in ZrO2 and Al2O3, Ca in MgO and Mg in Al2O3): 143% off on average (our mark is 50%), and 3 are too large in size; 4 of 4 have the right sign. This missed our marks. Their trends across dopants, and the solution energies, are unchecked. A search with twice the effort, from another seed, found a lower form, by over 0.05 eV a cell, in 3 of 35 of the dopants' depths that keep their phase. The largest gain was 1.05 eV a cell, or 70% of their mean solution energy."], "members": [{"member": "HfO2", "note": "Its record lists doubts. With the dopants in the middle, the bonds of a face's layer change by 0.36 Å, though the film passes our mark, so the values that count from it include that rearrangement.", "r²SCAN+rVV10": -0.875, "r²SCAN": -0.869, "PBEsol": -0.795, "LDA": -0.834, "one-shot HSE06": -0.877}, {"member": "ZrO2", "note": "Its record lists doubts.", "r²SCAN+rVV10": -0.638, "r²SCAN": -0.645, "PBEsol": -0.636, "LDA": -0.641, "one-shot HSE06": -0.702}, {"member": "Hf0.5Zr0.5O2", "note": "Its record lists doubts. With the dopants in the middle, the bonds of a face's layer change by 0.37 Å, though the film passes our mark, so the values that count from it include that rearrangement.", "r²SCAN+rVV10": -0.847, "r²SCAN": -0.838, "PBEsol": -0.779, "LDA": -0.813, "one-shot HSE06": -0.853}], "agreement": {"margin": 0.03, "all methods": {"on_each_member's_sign": {"agree": 3, "disagree": 0}, "on_each_pair's_order": {"agree": 2, "disagree": 0, "too_close_to_tell": 1}}, "r²SCAN against r²SCAN+rVV10": {"on_each_member's_sign": {"agree": 3, "disagree": 0}, "on_each_pair's_order": {"agree": 2, "disagree": 0, "too_close_to_tell": 1}, "mean_difference": 0.00267, "mean_absolute_difference_as_percent_of_the_mean_size": 0.9, "mean_absolute_difference_in_changes_between_members_as_percent_of_their_mean_size": 6.8}, "PBEsol against r²SCAN+rVV10": {"on_each_member's_sign": {"agree": 3, "disagree": 0}, "on_each_pair's_order": {"agree": 2, "disagree": 0, "too_close_to_tell": 1}, "mean_difference": 0.05, "mean_absolute_difference_as_percent_of_the_mean_size": 6.4, "mean_absolute_difference_in_changes_between_members_as_percent_of_their_mean_size": 32.9}, "LDA against r²SCAN+rVV10": {"on_each_member's_sign": {"agree": 3, "disagree": 0}, "on_each_pair's_order": {"agree": 2, "disagree": 0, "too_close_to_tell": 1}, "mean_difference": 0.024, "mean_absolute_difference_as_percent_of_the_mean_size": 3.3, "mean_absolute_difference_in_changes_between_members_as_percent_of_their_mean_size": 18.6}, "one-shot HSE06 against r²SCAN+rVV10": {"on_each_member's_sign": {"agree": 3, "disagree": 0}, "on_each_pair's_order": {"agree": 2, "disagree": 0, "too_close_to_tell": 1}, "mean_difference": -0.024, "mean_absolute_difference_as_percent_of_the_mean_size": 3.1, "mean_absolute_difference_in_changes_between_members_as_percent_of_their_mean_size": 26.2}}}, {"quantity": "the change in the top's vacuum level over the bottom's, with the dopants in the top layer, in eV", "methods_and_checks": ["Single points, in VASP unless another code is named, on r²SCAN+rVV10 structures that the learned potential PET-MAD searched, at 0 K with static nuclei. One-shot HSE06 is HSE06's energy and levels on r²SCAN+rVV10's orbitals, without self-consistency. Each member is in the lowest form that was found to keep its phase and its dopants' depth, and their sites in those needn't be alike. It hasn't been checked against measurements. A search with twice the effort, from another seed, found a lower form, by over 0.05 eV a cell, in 3 of 35 of the dopants' depths that keep their phase. The largest gain was 1.05 eV a cell, or 70% of their mean solution energy. A doped film often has several nearly tied forms, and which is lowest can change the vacuum's step by 1 eV, or as much as its whole size."], "members": [{"member": "HfO2", "note": "Its record lists doubts. With the dopants in the middle, the bonds of a face's layer change by 0.36 Å, though the film passes our mark, so the values that count from it include that rearrangement.", "r²SCAN+rVV10": -0.08, "r²SCAN": -0.08, "PBEsol": -0.12, "LDA": -0.13}, {"member": "ZrO2", "note": "Its record lists doubts.", "r²SCAN+rVV10": -0.45, "r²SCAN": -0.45, "PBEsol": -0.46, "LDA": -0.46}, {"member": "Hf0.5Zr0.5O2", "note": "Its record lists doubts. With the dopants in the middle, the bonds of a face's layer change by 0.37 Å, though the film passes our mark, so the values that count from it include that rearrangement.", "r²SCAN+rVV10": -0.11, "r²SCAN": -0.11, "PBEsol": -0.14, "LDA": -0.14}], "agreement": {"margin": 0.05, "all methods": {"on_each_member's_sign": {"agree": 3, "disagree": 0}, "on_each_pair's_order": {"agree": 2, "disagree": 0, "too_close_to_tell": 1}}, "r²SCAN against r²SCAN+rVV10": {"on_each_member's_sign": {"agree": 3, "disagree": 0}, "on_each_pair's_order": {"agree": 2, "disagree": 0, "too_close_to_tell": 1}, "mean_difference": 0.0, "mean_absolute_difference_as_percent_of_the_mean_size": 0.0, "mean_absolute_difference_in_changes_between_members_as_percent_of_their_mean_size": 0.0}, "PBEsol against r²SCAN+rVV10": {"on_each_member's_sign": {"agree": 3, "disagree": 0}, "on_each_pair's_order": {"agree": 2, "disagree": 0, "too_close_to_tell": 1}, "mean_difference": -0.0267, "mean_absolute_difference_as_percent_of_the_mean_size": 12.5, "mean_absolute_difference_in_changes_between_members_as_percent_of_their_mean_size": 8.1}, "LDA against r²SCAN+rVV10": {"on_each_member's_sign": {"agree": 3, "disagree": 0}, "on_each_pair's_order": {"agree": 2, "disagree": 0, "too_close_to_tell": 1}, "mean_difference": -0.03, "mean_absolute_difference_as_percent_of_the_mean_size": 14.1, "mean_absolute_difference_in_changes_between_members_as_percent_of_their_mean_size": 10.8}}}]}